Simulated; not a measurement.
{"formula": "BaSm2PtO5", "space_group": "P4/mbm", "property": "orbital make-up of the electronic states", "method": {"name": "r²SCAN, with Löwdin's projections of the states", "program": "our DFT code", "known_error": "In our tests on 61 crystals, our DFT code and VASP agreed within 0.05 eV on a centre and 1 point on a share nine times in ten, but another choice of orbitals often changes a share by 10 to 60% of itself, and typically moves a centre by 0.1 eV, or by 0.3 for an early metal's d and 0.7 for a metal's p."}, "notes": ["Our DFT code projects the states on free atoms' orbitals, made orthogonal by Löwdin's method, and our own script averages over energy, so counts and shares are approximate.", "A shell's centre is the mean energy of the middle 80% of its filled states, over all its element's atoms, and its marks are the means around their 10% and 90% points. Its count includes its share of the bonds, so a formally empty shell has one too.", "What a shell has below the lowest energy that is counted, as in the 2s bands of N, O and F, is left out, so its count can be short.", "Energies are from the valence-band top, and states are counted down to −12 eV, or −17 for Ba 5p. A shell may have gaps between its marks, so its centre is a mean and needn't be a level. Weight in a distant band can pull a mark far out, and the centre too.", "The shares of the highest filled and the lowest empty state are means over any states that are degenerate with them. Those within 0.3 eV can differ, since a flatter band nearby can outweigh that state.", "The rest of the states lies in shells that aren't named, such as most elements' outer s, or in no orbital, as between the atoms. Most metals' empty p shells aren't projected on, so their neighbours' counts and shares take in part of that weight.", "The empty d shell of Ba is projected on for the shares, and not for the counts.", "The d shells of Ba and Sm are wide enough to take in part of the neighbours' states, so their weight in the filled states can be too high.", "These states are calculated without spin–orbit coupling, which would split Ba 5p and Pt 5d.", "The remaining notes are on the crystal's structure and ground state.", "Sm is calculated as trivalent, with its 4f electrons held in the core, so their moment and levels are left out. Its PAW file is pslibrary's, regenerated with an added f projector that was set by agreement with VASP.", "Sm's empty 4f level may really lie below the conduction band, and narrow the gap.", "The gap in r²SCAN is usually too narrow, unless a real 4f level lies inside it.", "With spin–orbit coupling a gap in r²SCAN is usually too narrow, so it needn't be nearer the real one than the gap without.", "The ground state's values with spin–orbit coupling are our DFT code's without it, plus the changes that VASP finds in r²SCAN, since our DFT code can't add it with our PAW files that hold 4f electrons in the core."], "caution": "The crystal's structure or ground state is in some doubt; see the notes after the results.", "values": {"filled_shells": {"Ba 5p": {"electrons_per_atom": 5.9, "centre_eV": -11.98, "lower_mark_eV": -12.1, "upper_mark_eV": -11.1}, "Sm 5d": {"electrons_per_atom": 1.3, "centre_eV": -3.38, "lower_mark_eV": -5.6, "upper_mark_eV": -1.3}, "Pt 5d": {"electrons_per_atom": 8.3, "centre_eV": -2.54, "lower_mark_eV": -5.6, "upper_mark_eV": -0.3}, "O 2p": {"electrons_per_atom": 5.0, "centre_eV": -3.0, "lower_mark_eV": -5.4, "upper_mark_eV": -0.9}}, "shares_within_0.3_eV_of_the_valence_band_top_percent": {"O 2p": 48, "Pt 5d": 48, "Sm 5d": 2, "Ba 5d": 1, "the rest": 2}, "shares_within_0.3_eV_of_the_conduction_band_bottom_percent": {"Pt 5d": 29, "Sm 5d": 28, "O 2p": 20, "Ba 5d": 12, "the rest": 11}, "shares_of_the_highest_filled_state_percent": {"Pt 5d": 56, "O 2p": 40, "Ba 5d": 3, "Sm 5d": 1, "the rest": 1}, "shares_of_the_lowest_empty_state_percent": {"Ba 5d": 50, "Sm 5d": 28, "O 2p": 10, "the rest": 12}}, "structure": {"cell": {"a": 6.683, "c": 5.915}, "sites": [["Ba", "2a", 0, 0, 0], ["Sm", "4h", 0.1734, 0.6734, 0.5], ["Pt", "2d", 0, 0.5, 0], ["O", "2b", 0, 0, 0.5], ["O", "8k", 0.3603, 0.8603, 0.256]], "relaxed_in": "r²SCAN", "starting_structure": "a measured one from the Crystallography Open Database"}, "ground_state": {"method": "r²SCAN", "program": "our DFT code", "energy_above_hull_meV_per_atom": 0, "magnetic_order_without_4f_moments": "none"}, "notes_on_the_results": {"notes": ["The highest energy at which Ba 5p holds most of the states is −11.65 eV, and the next band begins 5.40 eV above that.", "The remaining notes are on the crystal's structure and ground state.", "The ground state's band edges weren't searched for again with spin–orbit coupling, so its gap with that may be too wide."]}, "run_times": {"this_property": ["Our DFT code, r²SCAN single point with density of states, 2 runs (18 atoms, 80 k-points, 810-point k-mesh for the density of states): 18 to 24 s each on 16 vCPUs (AMD EPYC).", "Of these, the runs added for the analysis of the shells (methods run: r²SCAN) used 4.8 vCPU-minutes.", "Of these, the runs added for the analysis of the band edges (methods run: r²SCAN) used 6.4 vCPU-minutes.", "A calculation may also rest on runs that weren't added for it."]}}